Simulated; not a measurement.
{"subject": "Diffusion of one Ru adatom on Co(10-10)", "series": ["Adatoms on Co(10-10), in which the adatom changes", "Ru adatoms on metals' hcp (10-10) faces, in which the substrate's metal changes"], "substrate": "The cell has Co₆₄ and one adatom, in 10.06 × 8.18 Å at 90°, and is 23.1 Å high. It was cut from the hcp crystal (a = 2.516 Å in RPBE, and r²SCAN+rVV10's c/a of 1.626), with close-packed rows along x, and its lowest 24 atoms are held. In RPBE the slab's moments of over 0.3 μB are all parallel. The clean slab was relaxed in each semilocal method, also from one random shake, which found nothing lower by over 0.02 eV. No other reconstruction was tried, whatever the real face does.", "method": {"RPBE": "Plane-wave PAW in the DFT code, with a cutoff of 420 eV (the middle of a smooth one), 3 × 4 k-points shifted off Γ, Gaussian smearing of 0.15 eV extrapolated to zero, and a dipole correction. Spin is collinear, with a free moment. Each site and saddle is converged to 0.03 eV/Å on DFT's own forces, and each saddle's DFT curvature along its path is negative or nearly zero, unless a doubt says otherwise. Forces had an SCF tolerance of 1e-6 eV an atom, which is looser than the default. Each energy had the default, and the program's search for lower electronic states. In a magnetic slab that search keeps the order of the slab's moments.", "r²SCAN+rVV10": "Converged in the same way at its own lattice constant (-2.1%), with a cutoff of 510 eV. RPBE's points didn't give its barriers, so it had a search of its own, from those paths.", "search": "The learned potential PET-OMat-S v1.0.0, corrected to this case's 25 RPBE points, proposed the structures. From 8 unlike places it found 2 sites and traced 4 paths between sites, and 6 exchanges with one surface atom, of which DFT followed the lowest if it came within about 0.6 eV of the hops. Every energy here is DFT's, but which sites a saddle joins, and the stability of each point in other directions, rest on that corrected potential.", "left_out": "The energies have no zero-point or thermal part, and no spin–orbit coupling. The cell is neutral, and the surface has no defects but those named."}, "known_errors": ["Against 87 measured barriers on flat faces, mostly of metals, r²SCAN+rVV10's median error is 26% (0.08 eV), more often too high than too low, which misses our mark of 20%. Between cases that share an adatom or a substrate and differ by over 0.1 eV, it has the right order in 169 of 186 pairs, with a mean error of 47% of the mean difference. The measurements have errors too, and those of different laboratories sometimes differ severalfold. On the 67 that all three have, the median errors are 25% in r²SCAN+rVV10, 26% in PBEsol and 19% in RPBE.", "Against 26 measured adsorption energies of metal atoms, nearly all on metals, r²SCAN+rVV10's median error is 26% (0.53 eV; always guessing the measured median gives 15%), and it binds too strongly in 21. That misses our mark of 10%.", "A harder search from other starts, begun on another potential, was made for 24 random cases of this sort. It changed none of 31 barriers by over 0.03 eV, and 2 more had a value in only one of the searches. Rearranged structures are only met by chance, and it met one over 0.1 eV below the usual search's lowest in 1 of those cases. In one its lowest site was 1.6 eV (20%) higher.", "In 15 random cases on flat metals, two more layers with a finer k-mesh and more vacuum changed barriers by a mean of 0.01 eV (2% of their mean size) and at most 0.03 eV, and adsorption energies by a mean of 0.04 eV (1% or less of their mean size) and at most 0.14 eV. In 1 case the larger cell gave no barrier. In one more the two cells' lowest sites were unlike structures, 2.8 eV apart.", "In 11 random cases on flat metals, a wider cell changed barriers by a mean of 0.01 eV (3% of their mean size) and at most 0.07 eV, and adsorption energies by a mean of 0.04 eV (1% of their mean size) and at most 0.11 eV. In one more the two cells' lowest sites were unlike structures, 1.1 eV apart."], "meanings": "An adsorption energy is from the clean slab and the free atom, and is negative where the atom binds. A barrier for hopping is the highest saddle on the lowest route that was found from the adatom's lowest site to a copy of it, less that site's energy. A structure counts as rearranged, and not as a site, if an atom of the slab has left its place, or if the adatom lies over 2 Å below where it would touch the slab from above (by covalent radii). In an exchange the adatom takes a surface atom's place, and that atom becomes the adatom. Its barrier also counts from the lowest site.", "energies_eV": {"barrier for hopping, in the easiest direction": {"r²SCAN+rVV10": 0.114}, "barrier for hopping, in any other direction": {"RPBE": 1.098, "r²SCAN+rVV10": 1.333}, "barrier for exchange with a surface atom": {"RPBE": 0.966, "r²SCAN+rVV10": 0.967}, "adsorption energy": {"RPBE": -4.622, "r²SCAN+rVV10": -5.481}}, "rates_per_second": {"about": "At 25, 100, 250 and 400 °C, for crossing one copy of that saddle from the site that its barrier counts from, by transition-state theory with no tunnelling or recrossing. Every method takes RPBE's prefactors, which treat the adatom alone, on a held slab, as a quantum harmonic oscillator. The prefactors haven't been checked against measurements, and an error of 0.1 eV in a barrier changes a rate 49-fold at 25 °C and 5.6-fold at 400 °C.", "hopping, in the easiest direction": {"prefactor": "2.7e12, 2.7e12, 2.7e12, 2.7e12 (from vibrations of 2.2, 2.9 and 5.6 THz at the site, and 2.3 and 5.7 THz across the saddle)", "RPBE": "1.1e11, 2.1e11, 4.3e11, 6.5e11", "r²SCAN+rVV10": "3.2e10, 7.7e10, 2.1e11, 3.7e11"}, "hopping, in any other direction": {"prefactor": "1.8e12, 1.8e12, 1.8e12, 1.8e12 (from vibrations of 2.2, 2.9 and 5.6 THz at the site, and 3.5 and 5.6 THz across the saddle)", "RPBE": "5.0e-7, 2.7e-3, 4.8e1, 1.1e4", "r²SCAN+rVV10": "5.3e-11, 1.8e-6, 2.6e-1, 1.9e2"}, "exchange with a surface atom": {"prefactor": "2.7e12, 2.7e12, 2.7e12, 2.7e12 (assumed to be that for hopping in the easiest direction, so these rates may be tenfold off or more)", "RPBE": "1.3e-4, 2.4e-1, 1.3e3, 1.6e5", "r²SCAN+rVV10": "1.2e-4, 2.3e-1, 1.3e3, 1.5e5"}}, "routes_in_RPBE": {"barrier for hopping, in the easiest direction": "The route runs along the close-packed rows. On the corrected potential the route has 2 moves, of 1.2 and 1.3 Å, and advances by (-2.5, 0.0) Å.", "barrier for hopping, in any other direction": "The route runs across the close-packed rows. On the corrected potential the route has 1 move, of 4.1 Å, and advances by (0.0, -4.1) Å.", "barrier for exchange with a surface atom": "On the corrected potential the Co atom that is pushed out ends 4.2 Å from where the adatom was, across the close-packed rows."}, "sites_and_saddles_in_RPBE": {"lowest site": {"place": "a long bridge, in the trough", "nearest_neighbours_A": "1 Co at 2.40, 1 Co at 2.41, 2 Co at 2.47", "height_over_the_clean_slab's_outermost_atom_A": 1.37, "most_displaced_atom_of_the_slab": "Co, by 0.07 Å", "adatom's_Bader_charge_e": -0.16, "adatom's_Hirshfeld_moment_muB_along_the_top_layer's": 2.01, "change_in_the_work_function_eV": -0.31, "atoms_around_the_adatom_A": "Ru 0.00 0.00 0.00; Co -1.32 0.00 -2.00; Co 1.34 0.00 -2.00; Co 0.01 2.07 -1.36; Co 0.01 -2.07 -1.36; Co -2.50 2.04 -1.34; Co -2.50 -2.04 -1.34; Co 2.52 2.04 -1.34; Co 2.52 -2.04 -1.34; Co 0.01 0.00 -4.18"}, "saddle of the hop in the easiest direction": {"place": "0.5 Å from a hollow of the trough", "nearest_neighbours_A": "1 Co at 2.28, 2 Co at 2.52", "height_over_the_clean_slab's_outermost_atom_A": 1.38, "most_displaced_atom_of_the_slab": "Co, by 0.22 Å", "adatom's_Bader_charge_e": -0.17, "adatom's_Hirshfeld_moment_muB_along_the_top_layer's": 2.07, "change_in_the_work_function_eV": -0.27, "adatom's_rough_share_of_the_motion_along_the_path": 0.88, "atoms_around_the_adatom_A": "Ru 0.00 0.00 0.00; Co -0.56 0.00 -2.21; Co 0.77 -2.01 -1.31; Co 0.77 2.02 -1.31; Co 2.02 0.00 -1.95; Co -1.72 -1.99 -1.30; Co -1.72 1.99 -1.30; Co -3.03 0.00 -1.99; Co -0.49 -2.07 -3.47; Co -0.49 2.08 -3.47; Co 3.28 -2.05 -1.37; Co 3.28 2.05 -1.37"}, "saddle of the hop in another direction": {"energy_over_the_lowest_site_eV": 1.098, "place": "a short bridge, on a row", "nearest_neighbours_A": "2 Co at 2.27", "height_over_the_clean_slab's_outermost_atom_A": 1.78, "most_displaced_atom_of_the_slab": "Co, by 0.10 Å", "adatom's_Bader_charge_e": -0.05, "adatom's_Hirshfeld_moment_muB_along_the_top_layer's": 2.26, "change_in_the_work_function_eV": -0.46, "adatom's_rough_share_of_the_motion_along_the_path": 0.93, "atoms_around_the_adatom_A": "Ru 0.00 0.00 0.00; Co -1.35 0.00 -1.82; Co 1.35 0.00 -1.82; Co 0.00 -2.04 -2.32; Co 0.00 2.04 -2.32; Co 0.00 0.00 -3.87; Co -2.53 -2.06 -2.41; Co -2.53 2.06 -2.41; Co 2.53 -2.06 -2.41; Co 2.53 2.06 -2.41; Co -3.78 0.00 -1.82; Co 3.78 0.00 -1.82"}, "saddle of the exchange": {"energy_over_the_lowest_site_eV": 0.966, "nearest_neighbours_A": "1 Co at 2.33, 2 Co at 2.37", "height_over_the_clean_slab's_outermost_atom_A": 1.14, "most_displaced_atom_of_the_slab": "Co, by 1.26 Å, with its neighbours 2 Co at 2.29, 1 Ru at 2.33 Å", "adatom's_Bader_charge_e": -0.2, "adatom's_Hirshfeld_moment_muB_along_the_top_layer's": 1.87, "change_in_the_work_function_eV": -0.25, "adatom's_rough_share_of_the_motion_along_the_path": 0.27, "atoms_around_the_adatom_A": "Ru 0.00 0.00 0.00; Co 0.00 -2.30 -0.34; Co 1.32 0.80 -1.80; Co -1.32 0.80 -1.80; Co -2.38 -1.30 -1.05; Co 2.38 -1.30 -1.05; Co 0.00 2.80 -1.10; Co 1.24 -1.34 -3.17; Co -1.24 -1.34 -3.17; Co -2.52 2.76 -1.12; Co 2.52 2.76 -1.12; Co 0.00 0.70 -3.95; Co -1.33 -3.44 -1.82; Co 1.33 -3.44 -1.82"}, "end of the exchange": {"nearest_neighbours_A": "1 Co at 2.52, 2 Co at 2.53, 4 Co at 2.55, 1 Co at 2.57, 1 Co at 2.58", "height_over_the_clean_slab's_outermost_atom_A": 0.13, "most_displaced_atom_of_the_slab": "Co, by 2.57 Å, with its neighbours 1 Co at 2.34, 1 Co at 2.35, 1 Co at 2.36, 1 Ru at 2.52 Å", "place": "in the place of the atom that it pushed out", "adatom's_Bader_charge_e": -0.32, "adatom's_Hirshfeld_moment_muB_along_the_top_layer's": 0.95, "change_in_the_work_function_eV": -0.25, "atoms_around_the_adatom_A": "Ru 0.00 0.00 0.00; Co -0.01 -2.22 1.20; Co -1.29 2.04 -0.74; Co 1.29 2.04 -0.74; Co 1.27 -0.03 -2.21; Co -1.27 -0.03 -2.21; Co -2.55 -0.02 -0.10; Co 2.55 -0.02 -0.10; Co 1.32 -2.08 -0.74; Co -1.33 -2.08 -0.74; Co 0.00 2.02 -2.91; Co 0.00 -2.07 -2.93; Co 0.00 4.03 -0.13"}, "other site 1": {"energy_over_the_lowest_site_eV": 0.067, "place": "a hollow of the trough", "nearest_neighbours_A": "1 Co at 2.27, 1 Co at 2.63, 1 Co at 2.64, 2 Co at 2.71", "height_over_the_clean_slab's_outermost_atom_A": 1.39, "most_displaced_atom_of_the_slab": "Co, by 0.26 Å", "adatom's_Bader_charge_e": -0.16, "adatom's_Hirshfeld_moment_muB_along_the_top_layer's": 2.09, "change_in_the_work_function_eV": -0.26, "atoms_around_the_adatom_A": "Ru 0.00 0.00 0.00; Co -0.11 -0.01 -2.27; Co 1.15 1.98 -1.30; Co 1.15 -1.99 -1.30; Co -1.33 1.97 -1.29; Co -1.33 -1.98 -1.29; Co 2.41 -0.01 -1.95; Co -2.60 -0.01 -1.96; Co -0.09 2.08 -3.47; Co -0.09 -2.09 -3.47"}}, "in_the_other_searches": {"r²SCAN+rVV10": {"lowest site": {"place": "a hollow of the trough", "nearest_neighbours_A": "1 Co at 2.25, 4 Co at 2.61", "size_of_the_adatom's_moment_muB": 2.21}, "saddle of the easiest hop": {"place": "0.4 Å from a long bridge, in the trough", "nearest_neighbours_A": "1 Co at 2.31, 2 Co at 2.44, 1 Co at 2.53", "size_of_the_adatom's_moment_muB": 2.25}}}, "clean_surface": {"work_function_eV": {"RPBE": 4.54, "r²SCAN+rVV10": 4.82}, "top_layer's_d_band_centre_from_the_Fermi_level_eV": {"RPBE": {"Co": -1.37}}, "largest_Hirshfeld_moment_of_an_atom_muB": {"RPBE": 1.88, "r²SCAN+rVV10": 1.96}}, "free_atom": {"moment_muB": {"RPBE": 4.0, "r²SCAN+rVV10": 4.0}}, "run_times": ["r²SCAN+rVV10 relaxation of a bulk metal in the DFT code (2 atoms): 14 s on 8 vCPUs (AMD EPYC).", "r²SCAN+rVV10 relaxation of a clean slab (64 atoms): 392 s on 16 vCPUs (AMD EPYC).", "RPBE relaxation of a bulk metal in the DFT code (2 atoms): 13 s on 8 vCPUs (AMD EPYC).", "RPBE relaxation of a clean slab, 2 runs (64 atoms): 38 to 169 s each on 16 vCPUs (AMD EPYC).", "search for sites and paths on the learned potential PET-OMat-S v1.0.0 (65 atoms): 103 s on 8 vCPUs (AMD EPYC).", "RPBE single points that steer the search in the DFT code, 5 runs (65 atoms): 68 to 452 s each on 16 vCPUs (AMD EPYC, Intel Xeon).", "search for sites and paths on the learned potential PET-OMat-S v1.0.0, corrected to the DFT points so far, 7 runs (65 atoms): 189 to 440 s each on 8 vCPUs (AMD EPYC, Intel Xeon).", "RPBE points that settle a minimum, and its search for lower states, in the DFT code, 3 runs (65 atoms): 184 to 376 s each on 16 vCPUs (AMD EPYC).", "RPBE points that settle a saddle, and its search for lower states, in the DFT code, 3 runs (65 atoms): 292 to 416 s each on 16 vCPUs (AMD EPYC).", "RPBE single point of a clean slab, with the search for lower states, in the DFT code (64 atoms): 175 s on 16 vCPUs (AMD EPYC).", "RPBE states of a free atom in the DFT code (1 atoms): 16 s on 8 vCPUs (AMD EPYC).", "RPBE single points for the adatom's vibrations in the DFT code, 3 runs (65 atoms): 282 to 393 s each on 16 vCPUs (AMD EPYC, Intel Xeon).", "r²SCAN+rVV10 single point of a clean slab, with the search for lower states, in the DFT code (64 atoms): 408 s on 16 vCPUs (AMD EPYC).", "r²SCAN+rVV10 states of a free atom in the DFT code (1 atoms): 43 s on 8 vCPUs (AMD EPYC).", "r²SCAN+rVV10 points that settle a minimum, and its search for lower states, in the DFT code, 3 runs (65 atoms): 446 to 599 s each on 16 vCPUs (AMD EPYC, Intel Xeon).", "r²SCAN+rVV10 points that settle a saddle, and its search for lower states, in the DFT code, 3 runs (65 atoms): 1,007 to 1,523 s each on 16 vCPUs (AMD EPYC, Intel Xeon).", "r²SCAN+rVV10 single points that steer the search in the DFT code, 2 runs (65 atoms): 138 to 261 s each on 16 vCPUs (AMD EPYC, Intel Xeon)."]}